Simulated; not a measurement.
{"formula": "NaBaScCl6", "space_group": "P-31c", "property": "refractive index and optical absorption", "method": {"name": "r²SCAN+rVV10 by independent particles, moved to HSE06's gap, without excitons, local fields, phonons or spin–orbit coupling", "program": "dft", "known_error": "In our tests on 54 crystals with direct gaps over 1.2 eV, it missed the refractive index measured below the gap by 3% on average, while Abbe numbers were about a quarter too high, and absorption near the edge was often only half the measured."}, "notes": ["The onsets rest on HSE06's gap, which is too narrow in such halides, and leave out excitons, which lower a real edge and so take back part of that error. In our tests on five, that gap lay from 1.5 eV under the measured edge of absorption to 0.3 above it.", "Coordinates of k are in the reciprocal axes of the conventional cell.", "The remaining notes are on the crystal's structure and ground state.", "The gap of a halide in r²SCAN+rVV10 is typically 25 to 35% too narrow, by our tests."], "structure": {"cell": {"a": 6.846, "c": 12.788}, "sites": [["Na", "2c", "1/3", "2/3", 0.25], ["Ba", "2b", 0, 0, 0], ["Sc", "2d", "2/3", "1/3", 0.25], ["Cl", "12i", 0.0271, 0.3805, 0.6368]], "relaxed_in": "r²SCAN+rVV10", "starting_structure": "a calculated one from the Alexandria database"}, "values": {"refractive_index_at_long_wavelengths": 1.69, "electronic_permittivity": 2.85, "refractive_index_at_589_nm": 1.72, "refractive_index_at_589_nm_by_polarisation": {"across c": 1.72, "along c": 1.71}, "birefringence_at_long_wavelengths": 0.001, "birefringence_at_589_nm": 0.001, "abbe_number": 37, "onset_of_direct_absorption_at_1_per_μm_eV": 5.75, "onset_above_band_gap_eV": 0.03, "onset_of_direct_absorption_at_10_per_μm_eV": 5.79, "direct_absorption_at_589_nm_per_μm": 0, "efficiency_of_an_ideal_solar_cell_0.5_μm_thick_by_direct_absorption_percent": 0.0}, "ground_state": {"method": "r²SCAN+rVV10", "program": "dft", "energy_above_hull_meV_per_atom": 38, "magnetic_order": "none"}, "notes_on_the_results": {"notes": ["Every transition is moved up by 1.17 eV, which makes the least direct gap 5.75 eV, as in HSE06. The band gap in HSE06 is 5.72 eV, and without phonons nothing is absorbed between the two.", "The transition across r²SCAN+rVV10's least direct gap, at a point near k = (0.23, 0.22, 0.07), is weak: its Kane energy 2|p|²/m is 0.04 eV, as a mean over polarisations. The first transition at that point whose mean Kane energy is 1 eV or more lies 0.51 eV higher. But absorption is strong just above that gap, so the transition across the least direct gap doesn't describe the edge.", "Up to 13 eV, the mean ε₂, smoothed by 0.1 eV, has 5 peaks, of which the lowest in energy and the most prominent are 3.8 at 6.3 eV, 2.2 at 7.5 eV, 4.1 at 8.6 eV and 2.8 at 9.9 eV."]}, "run_times": {"this_property": ["HSE06 single point with band energies (18 atoms, 12 k-points, bands at 4 k-points): 42 s on 16 vCPUs (Intel Xeon).", "r²SCAN+rVV10 single point with independent-particle optics (18 atoms, 48 k-points, 184 bands, k·p interpolation between the k-points): 1.8 min on 4 vCPUs (Intel Xeon).", "r²SCAN+rVV10 single point with independent-particle optics (18 atoms, 48 k-points, 1 k-point for the optics, 71 empty bands): 55 s on 4 vCPUs (Intel Xeon).", "Together these used 22 vCPU-minutes."]}}